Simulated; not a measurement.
{"formula": "Mg6HgCd2", "space_group": "P-62m", "property": "Bader charges", "method": {"name": "r²SCAN, with Bader's analysis of the density", "program": "our DFT code", "known_error": "In our tests on over 100 crystals, our DFT code's and VASP's mean charges of an element differed by 0.01 e in the median, and by about 0.3 e at most, in perchlorates, where our DFT code's match a calculation with all the electrons."}, "notes": ["A Bader charge is not an oxidation state: in a salt it's usually smaller, and in an alloy it also counts how the atoms share the space.", "Our own script averages the atoms' charges, and gives any maximum of the density on a bond between two like atoms of a non-metal or metalloid to those atoms.", "Electrons between the atoms, as in an electride, count as an atom's unless the density has a maximum there.", "The values leave out spin–orbit coupling."], "values": {"mean_charges_e": {"Mg": 1.39, "Hg": -3.1, "Cd": -2.63}, "mean_basin_volumes_Å3": {"Mg": 8.5, "Hg": 47.9, "Cd": 46.5}}, "structure": {"cell": {"a": 8.171, "c": 3.322}, "sites": [["Mg", "3f", 0.3717, 0, 0], ["Mg", "3g", 0.7139, 0, 0.5], ["Hg", "1a", 0, 0, 0], ["Cd", "2d", "1/3", "2/3", 0.5]], "relaxed_in": "r²SCAN", "starting_structure": "a calculated one from the Alexandria database"}, "ground_state": {"method": "r²SCAN", "program": "our DFT code", "energy_above_hull_meV_per_atom": 0, "magnetic_order": "none"}, "run_times": {"this_property": ["Our DFT code, r²SCAN single point with Bader charges (9 atoms, 540 k-points): 15 s on 4 vCPUs (AMD EPYC)."]}}